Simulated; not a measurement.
{"property": "adsorption energy", "adsorbate": "CH2", "adsorbate_name": "methylene", "adsorbate_formula": "CH2", "surface": "Ru(0001), with a quarter layer of O in hcp hollows (2×2)", "series": ["Adsorption of CHx on Ru(0001), with a quarter layer of O in hcp hollows (2×2), changing the number of H", "Adsorption of CH2 on the metals, nitrides and oxides that meet in selective deposition, changing the surface", "Adsorption of CH2 on Ru(0001), changing how the surface is ended"], "definition": "The energy of the slab with one adsorbate, less those of the relaxed clean slab and the free adsorbate, so that a negative one means binding. It has no zero-point, thermal or spin–orbit term.", "method": "Plane-wave PAW DFT, with a dipole correction and Gaussian smearing of 0.2 eV, extrapolated to none. r²SCAN+rVV10 relaxed the slabs at a cutoff of 570 eV with a shifted 2×2 mesh, and their energies are single points with a shifted 3×3 mesh. rev-vdW-DF2, vdW-DF2 and RPBE each relaxed the lowest structure and its references again, with no search of its own (so a looser form may be lower in it) and with the slab scaled to its own lattice, at 510 eV (570 for vdW-DF2). The free adsorbate is in a box, at Γ with 0.01 eV of smearing. The DFT code's cutoffs are the middle of a smooth edge, and its single points have its search for lower electronic states. The slab's runs have no spin, and that with the adsorbate was tested for a magnetic state.", "slab": "The slab was cut from the bulk crystal, with 4 atomic layers. The lowest 2 are held at the bulk's places. Its cell has 64 Ru and 4 O, and one adsorbate on one side, which is 0.99 per nm².", "search": "The learned potential PET-MAD with D3 and another learned potential proposed poses from 208 starts and 24 further moves. DFT took a few steps in 10 trials, and went on to relax 2. The search was for the whole molecule, and didn't look for its reactions, whose products may lie much lower. Starts were put in contact, so a barrier may lie between the gas and a structure here.", "known_errors": "This sort of face wasn't checked against measurements. On others r²SCAN+rVV10 mostly bound small adsorbates too strongly, with mean errors of 23% for atoms, radicals and CO on bare metals, 31% for other molecules there and 41% on bare conducting compounds. Against the RPA on its own structures, on Cu, Ru, Mo and TiN, r²SCAN+rVV10 bound molecules more strongly by 0.42 eV on average (44%, in 38 cases), and atoms and radicals by 0.45 eV (12%, in 17). rev-vdW-DF2 did so by 21% and 13%. In 70 random cases, two searches that were at least as thorough as this one differed by over 0.05 eV in five (by up to 1.2 eV, or about 50%), and in a sixth only one of them found a minimum with the molecule whole. So a lower structure is missed in a few per cent or more. In 25 cases, 1.3 to 2 times the area moved the energy by 0.02 eV on average (1%), and 0.19 at most. On ten metallic faces two more held layers moved CO's and O's energies by 0.06 eV on average (2%), and by 0.13 at most.", "adsorption_energy_eV": {"r²SCAN+rVV10": -4.27, "rev-vdW-DF2": -4.44, "vdW-DF2": -3.5, "RPBE": -3.76}, "agreement": "The 4 functionals agree on the sign. They span 0.94 eV, or 22% of r²SCAN+rVV10's value.", "in_r²SCAN+rVV10": {"geometry": {"about": "A bond here is a distance within 0.4 Å of the sum of two covalent radii, or 0.3 Å with H.", "binding": "Its C is bonded to 3 Ru of the surface; 1 of its H is bonded to 1 Ru of the surface.", "bonds_to_the_surface": {"adsorbate C (which had bonds to 2 H) to surface Ru (which had 1 O among its neighbours)": {"ang": [2.04, 2.04], "bond_index_ICOBI": [0.67, 0.67]}, "adsorbate C (which had bonds to 2 H) to surface Ru": {"ang": [2.19], "bond_index_ICOBI": [0.3]}, "adsorbate H (which had bonds to 1 C) to surface Ru": {"ang": [1.83], "bond_index_ICOBI": [0.15]}}, "height_of_its_lowest_C_over_the_outermost_O_ang": 0.28, "its_most_changed_bonds_free_and_adsorbed_ang": {"C–H": [[1.078, 1.201], [1.078, 1.094]]}, "angles_free_and_adsorbed_deg": {"at its bonded C": [[134.1], [98.2]]}, "largest_move_in_the_slab_but_for_H_ang": {"O": 0.13}, "shortest_distance_to_its_periodic_images_ang": 9.49}, "parts_of_the_energy_eV": {"straining_the_slab": 0.22, "straining_the_adsorbate": 0.64, "joining_the_two_in_those_shapes": -5.13}, "rVV10's_term_within_the_whole_eV": -0.21, "bader_charges_e": {"net_on_the_adsorbate's_atoms": -0.38, "at_its_closest_bonds_before_and_after": {"surface Ru (which had 1 O among its neighbours)": [0.24, 0.37], "adsorbate C (which had bonds to 2 H)": [-0.17, -0.45], "adsorbate H (which had bonds to 1 C)": [0.08, -0.02], "surface Ru": [-0.01, 0.12]}}, "dipole_of_the_free_adsorbate_debye": 0.57, "work_function_clean_and_covered_eV": [5.29, 5.09], "d_band_centre_of_the_clean_site_from_the_fermi_level_eV": {"Ru": -1.81}, "moments_muB": {"free_adsorbate": 2.0, "clean_slab": 0.0, "slab_with_the_adsorbate": 0.0, "of_which_on_the_adsorbate_by_hirshfeld": 0.0}, "vibrations": {"about": "Harmonic and unscaled. The slab is fixed. Modes against the surface are rough, and those under 100 cm⁻¹ aren't listed.", "free_per_cm": [3366, 3133, 1058], "adsorbed_per_cm": [3054, 2024, 1581, 762, 707, 582, 471, 417, 281], "change_of_zero_point_energy_on_adsorption_eV": 0.14}, "other_relaxed_structures": [{"binding": "Its C is bonded to 3 Ru of the surface, in a hollow with no atom of the next layer beneath it.", "closest_bonds": ["adsorbate C (which had bonds to 2 H) to surface Ru (which had 1 O among its neighbours), 2.06 Å", "adsorbate C (which had bonds to 2 H) to surface Ru (which had 1 O among its neighbours), 2.06 Å"], "energy_from_the_same_zero_eV": -4.05}], "structure": {"about": "In Å, from the slab's nearest atom, with z along the outward normal.", "cell_ang": [[10.788, 0.0, 0.0], [-5.394, 9.343, 0.0], [0.0, 0.0, 24.0]], "adsorbate": ["C -1.38 0.80 1.50", "H -1.73 1.00 2.52", "H -0.37 0.21 1.78"], "nearest_atoms_of_the_slab": ["Ru 0.00 0.00 0.00", "Ru -1.37 2.32 0.15", "Ru -2.69 0.03 0.15", "O 0.12 3.18 1.24", "O -2.69 -1.70 1.24", "Ru -1.25 -2.42 0.06", "Ru 1.47 2.29 0.06", "Ru -3.97 2.29 0.05", "Ru 2.71 0.07 0.07", "Ru 1.29 -2.39 0.07", "Ru -1.37 0.79 -2.06", "O 2.73 -1.57 1.19"]}}, "as_the_other_functionals_relaxed_it": {"rev-vdW-DF2": {"lattice_longer_by_percent": 0.5, "bond_from_its_C_to_Ru_ang": 2.04}, "vdW-DF2": {"lattice_longer_by_percent": 3.6, "bond_from_its_C_to_Ru_ang": 2.09}, "RPBE": {"lattice_longer_by_percent": 1.4, "bond_from_its_C_to_Ru_ang": 2.05}}, "orbital_levels_from_the_vacuum_eV": {"about": "An empty level within 1.2 eV of the vacuum is left out.", "r²SCAN+rVV10": {"free_adsorbate": {"highest_filled": -6.16, "lowest_empty": -2.29}}}, "runs_below": "They are those on the slab with its adsorbate, and any that ran out of memory. The references' had like inputs, and are left out with their warnings. The first steps were stopped after six on purpose, which the DFT code can call a failure.", "run_times": ["relaxations with a learned potential, and not DFT (71 atoms): 18 s on one shared H100.", "search for poses with the learned potential PET-MAD-S 1.6.0 and D3 (71 atoms): 384 s on 16 vCPUs (Intel Xeon).", "r²SCAN+rVV10 first steps from several poses in the DFT code, 3 runs (71 atoms): 300 to 860 s each on 8 vCPUs (AMD EPYC, Intel Xeon).", "r²SCAN+rVV10 forces at displaced structures, for vibrations, in the DFT code (71 atoms): 915 s on 8 vCPUs (AMD EPYC).", "r²SCAN+rVV10 single point (71 atoms): 3,229 s on 16 vCPUs (Intel Xeon).", "r²SCAN+rVV10 single point (71 atoms): 1,102 s on 8 vCPUs (Intel Xeon).", "rev-vdW-DF2 relaxation (71 atoms): 288 s on 8 vCPUs (Intel Xeon).", "rev-vdW-DF2 single point (71 atoms): 65 s on 8 vCPUs (AMD EPYC).", "vdW-DF2 relaxation (71 atoms): 281 s on 8 vCPUs (AMD EPYC).", "vdW-DF2 single point (71 atoms): 107 s on 8 vCPUs (AMD EPYC).", "RPBE relaxation (71 atoms): 145 s on 8 vCPUs (Intel Xeon).", "RPBE single point (71 atoms): 142 s on 8 vCPUs (Intel Xeon)."]}